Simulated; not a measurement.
{"material": "CaSi on 4H-SiC(000-1)", "family": "contacts to silicon carbide", "design": {"semiconductor": "4H-SiC", "face": "(000-1)", "contact": "CaSi"}, "name": "CaSi on 4H-SiC(000-1)", "semiconductor": "4H-SiC", "semiconductor_face": "(000-1)", "contact": "CaSi", "contact_structure": "CrB type", "contact_space_group": "Cmcm", "spin": "none, so any magnetic order is left out", "terminating_element": null, "segregated_element": null, "method": "Periodic cells of alternating semiconductor and contact, each with two interfaces and its own orientation of the contact, which takes the strain. The learned potential PET-MAD chose each cell's endings and arrangement. Our DFT code then relaxed all but the semiconductor's middle in r²SCAN (PAW, 480 eV). A barrier joins r²SCAN's Fermi level to the bulk's HSE06 band edges through the electrostatic potential in that middle, with spin–orbit coupling in the valence edge. It is the named face's, and the interface energy is the mean of that face's and the opposite one's. The interface energy is against the bulk semiconductor and the strained contact, whose strain energy is the learned potential's, at the chemical potentials given, which are in the middle of any range that is left free, and against the pure element for any added atoms. That with no reservoir has each cell at the potentials that favour it least, of those that the two crystals allow. A relaxation has settled once its forces are under 0.12 eV/Å and the next step promises under 0.03 eV, or once they are under 0.35 eV/Å and two steps have gained under 0.03 eV.", "check_against_measurements": {"summary": "This method failed its comparison with measurements on such contacts. Against 8 published barriers of cleanly laid or reacted contacts on bare 6H-SiC, it was 0.39 eV off (root mean square), and 0.18 eV too high on average. Seven more, on oxygen-covered 3C-SiC, were 0.71 eV too low. Over all 15, the difference between two contacts was 0.51 eV off, which is worse than the 0.41 eV of predicting none, and had the right sign in only 12 of 23 pairs that differ by 0.2 eV or more. Most compounds, and interface energies, are unchecked. The calculated gaps are 0.11 to 0.14 eV under the measured ones in Hara's thesis (Kyoto University). So these values are this method's, and aren't known to be a real contact's.", "properties": {}}, "notes": ["on this polar face the barrier is rough, as the potential's slope in the semiconductor's middle is followed in a straight line to the face", "every interface is clean and at 0 K; the search lets the outer 3 to 4 Å of each crystal mix, which for a reactive metal can take up most or all of the contact, as that may be only 11 Å thick", "the search is short and can miss the lowest arrangement, and the barriers have no image lowering or band bending", "the k-mesh is shifted to leave out the zone's centre, so states at a band's very edge aren't sampled; a negative barrier means that the Fermi level lies in the band, and its size is rough", "VASP supplied the band edges' small steps from the k-mesh to the true extrema, and the spin–orbit shift", "the search could add or remove outer atoms, so the element that meets the contact needn't be the one that usually ends this face"], "electron_barrier_eV": 2.36, "hole_barrier_eV": 0.77, "hse06_band_gap_eV": 3.14, "interface_energy_J_per_m2": 1.87, "interface_energy_with_no_reservoir_J_per_m2": 1.99, "values_are": "means over the cells", "cells_without_a_result": 0, "barrier_standard_error_eV": 0.2, "barrier_standard_error_is": "from these cells' scatter", "chemical_potentials_against_the_elements_eV": {"Si": -0.36, "C": -0.36, "Ca": -0.86}, "cells": [{"contact_face": "(010)", "contact_strains_percent": [2.5, 1.5], "area_angstrom2": 73.7, "formula": "C72Ca23Si99", "electron_barrier_eV": 2.56, "hole_barrier_eV": 0.57, "interface_energy_J_per_m2": 1.85, "rough_electron_barrier_at_the_opposite_face_eV": 0.66, "k_mesh": [4, 4, 1], "largest_force_eV_per_angstrom": 0.083, "relaxation_settled": true, "thickest_mixed_layer_angstrom": 1.2, "contact_atoms": 43, "contact_atoms_over_3.6_angstrom_from_the_semiconductors": 26, "structure_from_the_learned_potential": {"lattice_angstrom": [[9.227, 0.0, 0.0], [4.614, 7.991, 0.0], [-2.002, 0.244, 36.502]], "species": ["Ca", "Ca", "Ca", "Ca", "Ca", "Ca", "Ca", "Ca", "Si", "Si", "Si", "Si", "Si", "Si", "Si", "Si", "Si", "Si", "Si", "Si", "Si", "Si", "C", "C", "C", "C", "C", "C", "C", "C", "C", "Si", "Si", "Si", "Si", "Si", "Si", "Si", "Si", "Si", "C", "C", "C", "C", "C", "C", "C", "C", "C", "Si", "Si", "Si", "Si", "Si", "Si", "Si", "Si", "Si", "C", "C", "C", "C", "C", "C", "C", "C", "C", "Si", "Si", "Si", "Si", "Si", "Si", "Si", "Si", "Si", "C", "C", "C", "C", "C", "C", "C", "C", "C", "Si", "Si", "Si", "Si", "Si", "Si", "Si", "Si", "Si", "C", "C", "C", "C", "C", "C", "C", "C", "C", "Si", "Si", "Si", "Si", "Si", "Si", "Si", "Si", "Si", "C", "C", "C", "C", "C", "C", "C", "C", "C", "Si", "Si", "Si", "Si", "Si", "Si", "Si", "Si", "Si", "C", "C", "C", "C", "C", "C", "C", "C", "C", "Si", "Si", "Si", "Si", "Si", "Si", "Si", "Si", "Si", "C", "C", "C", "C", "C", "C", "C", "C", "C", "Si", "Si", "Si", "Si", "Si", "Ca", "Ca", "Ca", "Si", "Ca", "Ca", "Ca", "Ca", "Si", "Si", "Si", "Si", "Si", "Si", "Si", "Si", "Ca", "Ca", "Ca", "Ca", "Ca", "Ca", "Ca", "Ca", "Si", "Si", "Si", "Si", "Si", "Si", "Si", "Si"], "cartesian_positions_angstrom": [[4.606, 0.981, -15.694], [9.224, 4.927, -15.726], [4.608, 5.072, -15.674], [9.222, 1.008, -15.488], [7.213, 6.827, -13.26], [11.251, 6.839, -13.254], [2.657, 3.093, -13.179], [6.552, 3.101, -13.168], [9.235, 4.776, -12.823], [4.633, 7.939, -12.754], [4.605, 5.304, -12.579], [9.221, 2.417, -12.35], [4.605, 0.888, -12.321], [9.229, 5.299, -10.5], [6.056, 5.33, -10.465], [3.174, 5.33, -10.464], [4.613, 2.57, -10.401], [4.615, 7.98, -10.406], [10.652, 2.637, -10.354], [7.803, 2.637, -10.354], [3.129, 0.072, -10.34], [6.1, 0.073, -10.34], [10.79, 6.227, -9.924], [7.667, 6.227, -9.925], [6.17, 3.523, -9.906], [3.056, 3.524, -9.906], [1.542, 0.884, -9.748], [7.687, 0.884, -9.75], [4.616, 6.23, -9.702], [9.228, 3.611, -9.664], [4.614, 0.893, -9.578], [7.678, 6.22, -7.924], [10.778, 6.219, -7.924], [6.158, 3.544, -7.91], [3.07, 3.544, -7.91], [4.614, 6.222, -7.845], [1.54, 0.891, -7.85], [7.689, 0.89, -7.851], [9.228, 3.572, -7.821], [4.614, 0.892, -7.754], [4.614, 4.424, -7.297], [10.785, 4.455, -7.276], [7.67, 4.456, -7.276], [9.228, 7.074, -7.275], [6.161, 7.104, -7.256], [12.294, 7.105, -7.256], [9.227, 1.779, -7.247], [6.165, 1.791, -7.233], [3.063, 1.792, -7.233], [6.16, 1.786, -5.337], [7.68, 4.449, -5.358], [9.228, 7.087, -5.356], [9.228, 1.776, -5.346], [10.775, 4.449, -5.358], [12.298, 7.104, -5.351], [3.068, 1.786, -5.338], [4.614, 4.432, -5.366], [6.158, 7.104, -5.351], [7.691, 0.888, -4.721], [9.228, 3.559, -4.739], [10.766, 6.216, -4.724], [1.537, 0.888, -4.721], [3.077, 3.558, -4.724], [4.614, 6.212, -4.738], [4.614, 0.884, -4.735], [6.151, 3.558, -4.724], [7.689, 6.216, -4.724], [7.69, 0.888, -2.832], [9.227, 3.552, -2.832], [10.765, 6.215, -2.832], [1.538, 0.888, -2.832], [3.076, 3.552, -2.832], [4.614, 6.215, -2.832], [4.614, 0.888, -2.832], [6.152, 3.552, -2.832], [7.69, 6.215, -2.832], [0.0, 0.0, -2.209], [1.538, 2.664, -2.209], [3.076, 5.327, -2.209], [3.076, 0.0, -2.209], [4.614, 2.664, -2.209], [6.152, 5.327, -2.209], [6.152, 0.0, -2.209], [7.69, 2.664, -2.209], [9.227, 5.327, -2.209], [0.0, 0.0, -0.315], [1.538, 2.664, -0.315], [3.076, 5.327, -0.315], [3.076, 0.0, -0.315], [4.614, 2.664, -0.315], [6.152, 5.327, -0.315], [6.152, 0.0, -0.315], [7.69, 2.664, -0.315], [9.227, 5.327, -0.315], [7.69, 0.888, 0.315], [9.227, 3.552, 0.315], [10.765, 6.215, 0.315], [1.538, 0.888, 0.315], [3.076, 3.552, 0.315], [4.614, 6.215, 0.315], [4.614, 0.888, 0.315], [6.152, 3.552, 0.315], [7.69, 6.215, 0.315], [7.69, 0.888, 2.203], [9.227, 3.552, 2.203], [10.765, 6.215, 2.203], [1.538, 0.888, 2.203], [3.076, 3.552, 2.203], [4.614, 6.215, 2.203], [4.614, 0.888, 2.203], [6.152, 3.552, 2.203], [7.69, 6.215, 2.203], [6.152, 1.776, 2.826], [7.69, 4.44, 2.826], [9.227, 7.103, 2.826], [9.227, 1.776, 2.826], [10.765, 4.44, 2.826], [12.303, 7.103, 2.826], [3.076, 1.776, 2.826], [4.614, 4.44, 2.826], [6.152, 7.103, 2.826], [6.146, 1.78, 4.731], [7.671, 4.445, 4.747], [9.213, 7.106, 4.729], [9.234, 1.782, 4.727], [10.768, 4.438, 4.722], [12.311, 7.095, 4.713], [3.08, 1.769, 4.731], [4.621, 4.426, 4.735], [6.159, 7.108, 4.732], [7.693, 0.89, 5.328], [9.221, 3.561, 5.366], [10.754, 6.221, 5.311], [1.536, 0.902, 5.371], [3.069, 3.535, 5.338], [4.626, 6.21, 5.315], [4.621, 0.887, 5.36], [6.155, 3.534, 5.399], [7.685, 6.215, 5.377], [7.707, 0.872, 7.197], [10.802, 6.198, 7.192], [9.212, 3.585, 7.254], [4.631, 6.158, 7.22], [4.593, 0.897, 7.284], [1.566, 0.875, 7.292], [3.097, 3.559, 7.252], [7.643, 6.257, 7.321], [6.099, 3.536, 7.366], [3.075, 5.328, 7.734], [4.623, 7.949, 7.791], [10.795, 7.983, 7.836], [3.076, 0.015, 7.885], [9.232, 5.372, 7.894], [6.13, 5.308, 7.912], [4.572, 2.651, 7.941], [7.721, 2.627, 7.932], [10.738, 2.701, 7.911], [11.196, 7.613, 9.642], [13.616, 7.882, 9.657], [8.25, 2.13, 9.715], [9.803, 5.542, 9.746], [10.477, 3.185, 9.76], [3.435, 1.265, 9.942], [3.681, 4.901, 9.942], [7.102, 4.886, 10.127], [6.343, 1.67, 11.107], [9.588, 7.099, 12.473], [9.61, 3.268, 12.506], [4.965, 7.289, 12.58], [4.842, 3.277, 12.902], [2.67, 1.183, 13.352], [11.869, 5.242, 13.326], [7.216, 5.232, 13.342], [7.3, 1.284, 13.365], [7.234, 7.208, 14.841], [11.808, 7.243, 14.77], [7.202, 3.249, 14.826], [2.587, 3.228, 14.841], [9.554, 1.249, 15.503], [4.903, 1.189, 15.562], [4.907, 5.276, 15.555], [9.53, 5.222, 15.506], [7.224, 7.218, 17.938], [11.836, 7.26, 17.95], [7.223, 3.2, 17.95], [2.609, 3.239, 17.944], [9.534, 1.239, 18.64], [4.912, 1.239, 18.653], [4.908, 5.229, 18.636], [9.537, 5.227, 18.628], [4.92, 7.231, 20.111], [9.523, 7.229, 20.113], [4.895, 3.229, 20.145], [9.548, 3.228, 20.136]]}, "structure_relaxed_in_r2scan": {"lattice_angstrom": [[9.227, 0.0, 0.0], [4.614, 7.991, 0.0], [-2.001, 0.31, 36.43]], "species": ["Ca", "Ca", "Ca", "Ca", "Ca", "Ca", "Ca", "Ca", "Si", "Si", "Si", "Si", "Si", "Si", "Si", "Si", "Si", "Si", "Si", "Si", "Si", "Si", "C", "C", "C", "C", "C", "C", "C", "C", "C", "Si", "Si", "Si", "Si", "Si", "Si", "Si", "Si", "Si", "C", "C", "C", "C", "C", "C", "C", "C", "C", "Si", "Si", "Si", "Si", "Si", "Si", "Si", "Si", "Si", "C", "C", "C", "C", "C", "C", "C", "C", "C", "Si", "Si", "Si", "Si", "Si", "Si", "Si", "Si", "Si", "C", "C", "C", "C", "C", "C", "C", "C", "C", "Si", "Si", "Si", "Si", "Si", "Si", "Si", "Si", "Si", "C", "C", "C", "C", "C", "C", "C", "C", "C", "Si", "Si", "Si", "Si", "Si", "Si", "Si", "Si", "Si", "C", "C", "C", "C", "C", "C", "C", "C", "C", "Si", "Si", "Si", "Si", "Si", "Si", "Si", "Si", "Si", "C", "C", "C", "C", "C", "C", "C", "C", "C", "Si", "Si", "Si", "Si", "Si", "Si", "Si", "Si", "Si", "C", "C", "C", "C", "C", "C", "C", "C", "C", "Si", "Si", "Si", "Si", "Si", "Ca", "Ca", "Ca", "Si", "Ca", "Ca", "Ca", "Ca", "Si", "Si", "Si", "Si", "Si", "Si", "Si", "Si", "Ca", "Ca", "Ca", "Ca", "Ca", "Ca", "Ca", "Ca", "Si", "Si", "Si", "Si", "Si", "Si", "Si", "Si"], "cartesian_positions_angstrom": [[4.609, 0.88, -15.685], [9.22, 4.845, -15.688], [4.608, 4.982, -15.658], [9.224, 0.964, -15.543], [7.114, 6.786, -13.277], [11.336, 6.783, -13.286], [2.683, 2.985, -13.146], [6.535, 3.026, -13.129], [9.223, 4.799, -12.82], [4.612, 8.148, -12.802], [4.601, 5.125, -12.525], [9.226, 2.479, -12.322], [4.625, 0.739, -12.338], [9.227, 5.301, -10.484], [6.057, 5.316, -10.477], [3.168, 5.32, -10.478], [4.615, 2.598, -10.466], [4.614, 7.989, -10.424], [10.666, 2.656, -10.341], [7.787, 2.655, -10.34], [3.139, 0.078, -10.363], [6.092, 0.073, -10.364], [10.789, 6.227, -9.907], [7.664, 6.229, -9.912], [6.166, 3.527, -9.864], [3.062, 3.528, -9.868], [1.542, 0.887, -9.759], [7.686, 0.887, -9.758], [4.614, 6.238, -9.718], [9.227, 3.613, -9.645], [4.616, 0.916, -9.596], [7.674, 6.221, -7.925], [10.781, 6.222, -7.925], [6.155, 3.541, -7.907], [3.072, 3.541, -7.908], [4.614, 6.228, -7.858], [1.541, 0.89, -7.861], [7.688, 0.89, -7.861], [9.228, 3.578, -7.815], [4.615, 0.899, -7.778], [4.614, 4.431, -7.29], [10.786, 4.457, -7.266], [7.669, 4.457, -7.266], [9.228, 7.082, -7.276], [6.158, 7.107, -7.255], [12.298, 7.107, -7.254], [9.228, 1.78, -7.246], [6.165, 1.787, -7.229], [3.064, 1.788, -7.229], [6.16, 1.784, -5.34], [7.679, 4.449, -5.357], [9.228, 7.089, -5.359], [9.228, 1.774, -5.347], [10.777, 4.449, -5.357], [12.299, 7.104, -5.353], [3.068, 1.784, -5.34], [4.614, 4.434, -5.366], [6.157, 7.104, -5.354], [7.691, 0.887, -4.724], [9.228, 3.559, -4.741], [10.766, 6.217, -4.727], [1.537, 0.887, -4.724], [3.078, 3.556, -4.726], [4.614, 6.213, -4.74], [4.614, 0.884, -4.737], [6.15, 3.557, -4.726], [7.689, 6.217, -4.727], [7.69, 0.888, -2.832], [9.227, 3.552, -2.832], [10.765, 6.215, -2.832], [1.538, 0.888, -2.832], [3.076, 3.552, -2.832], [4.614, 6.215, -2.832], [4.614, 0.888, -2.832], [6.152, 3.552, -2.832], [7.69, 6.215, -2.832], [0.0, 0.0, -2.209], [1.538, 2.664, -2.209], [3.076, 5.327, -2.209], [3.076, 0.0, -2.209], [4.614, 2.664, -2.209], [6.152, 5.327, -2.209], [6.152, 0.0, -2.209], [7.69, 2.664, -2.209], [9.227, 5.327, -2.209], [0.0, 0.0, -0.315], [1.538, 2.664, -0.315], [3.076, 5.327, -0.315], [3.076, 0.0, -0.315], [4.614, 2.664, -0.315], [6.152, 5.327, -0.315], [6.152, 0.0, -0.315], [7.69, 2.664, -0.315], [9.227, 5.327, -0.315], [7.69, 0.888, 0.315], [9.227, 3.552, 0.315], [10.765, 6.215, 0.315], [1.538, 0.888, 0.315], [3.076, 3.552, 0.315], [4.614, 6.215, 0.315], [4.614, 0.888, 0.315], [6.152, 3.552, 0.315], [7.69, 6.215, 0.315], [7.69, 0.888, 2.203], [9.227, 3.552, 2.203], [10.765, 6.215, 2.203], [1.538, 0.888, 2.203], [3.076, 3.552, 2.203], [4.614, 6.215, 2.203], [4.614, 0.888, 2.203], [6.152, 3.552, 2.203], [7.69, 6.215, 2.203], [6.152, 1.776, 2.826], [7.69, 4.44, 2.826], [9.227, 7.103, 2.826], [9.227, 1.776, 2.826], [10.765, 4.44, 2.826], [12.303, 7.103, 2.826], [3.076, 1.776, 2.826], [4.614, 4.44, 2.826], [6.152, 7.103, 2.826], [6.146, 1.782, 4.729], [7.672, 4.448, 4.746], [9.213, 7.107, 4.729], [9.234, 1.782, 4.728], [10.766, 4.442, 4.722], [12.31, 7.098, 4.714], [3.08, 1.773, 4.73], [4.621, 4.428, 4.734], [6.158, 7.108, 4.733], [7.69, 0.892, 5.326], [9.219, 3.564, 5.359], [10.753, 6.224, 5.315], [1.537, 0.905, 5.365], [3.068, 3.541, 5.339], [4.623, 6.212, 5.314], [4.622, 0.888, 5.358], [6.156, 3.535, 5.396], [7.686, 6.216, 5.377], [7.707, 0.874, 7.194], [10.788, 6.206, 7.189], [9.22, 3.587, 7.245], [4.634, 6.17, 7.206], [4.595, 0.901, 7.273], [1.568, 0.875, 7.282], [3.096, 3.558, 7.245], [7.642, 6.264, 7.316], [6.092, 3.537, 7.352], [3.069, 5.339, 7.732], [4.626, 7.955, 7.781], [10.793, 7.988, 7.847], [3.077, 0.018, 7.879], [9.23, 5.372, 7.91], [6.119, 5.312, 7.903], [4.567, 2.657, 7.944], [7.723, 2.636, 7.931], [10.74, 2.704, 7.908], [11.234, 7.605, 9.652], [13.649, 7.871, 9.65], [8.282, 2.115, 9.708], [9.839, 5.554, 9.771], [10.496, 3.211, 9.743], [3.46, 1.268, 9.902], [3.758, 4.886, 9.89], [7.171, 4.843, 10.019], [6.384, 1.67, 11.094], [9.601, 7.086, 12.424], [9.606, 3.246, 12.453], [4.963, 7.28, 12.567], [4.848, 3.24, 12.895], [2.672, 1.159, 13.369], [11.864, 5.216, 13.342], [7.218, 5.206, 13.344], [7.332, 1.249, 13.352], [7.218, 7.174, 14.823], [11.795, 7.226, 14.754], [7.185, 3.214, 14.805], [2.577, 3.207, 14.822], [9.55, 1.233, 15.478], [4.916, 1.165, 15.536], [4.898, 5.253, 15.534], [9.525, 5.194, 15.468], [7.22, 7.193, 17.888], [11.832, 7.242, 17.892], [7.22, 3.188, 17.899], [2.608, 3.222, 17.902], [9.535, 1.216, 18.614], [4.9, 1.223, 18.621], [4.903, 5.209, 18.617], [9.535, 5.201, 18.601], [4.919, 7.21, 20.051], [9.528, 7.206, 20.032], [4.895, 3.214, 20.089], [9.546, 3.212, 20.08]]}}, {"contact_face": "(111)", "contact_strains_percent": [3.3, -4.6], "area_angstrom2": 65.5, "formula": "C72Ca19Si93", "electron_barrier_eV": 2.16, "hole_barrier_eV": 0.97, "interface_energy_J_per_m2": 1.89, "rough_electron_barrier_at_the_opposite_face_eV": 1.06, "k_mesh": [4, 4, 1], "largest_force_eV_per_angstrom": 0.104, "relaxation_settled": true, "thickest_mixed_layer_angstrom": 0.2, "contact_atoms": 38, "contact_atoms_over_3.6_angstrom_from_the_semiconductors": 21, "structure_from_the_learned_potential": {"lattice_angstrom": [[-3.076, 5.327, 0.0], [-7.689, -7.991, 0.0], [-1.796, -2.744, 37.153]], "species": ["Ca", "Ca", "Si", "Si", "Si", "Ca", "Ca", "Si", "Si", "Ca", "Si", "Si", "Si", "Si", "Si", "Si", "Si", "Si", "Si", "Si", "C", "C", "C", "C", "C", "C", "C", "C", "Si", "Si", "Si", "Si", "Si", "Si", "Si", "Si", "C", "C", "C", "C", "C", "C", "C", "C", "Si", "Si", "Si", "Si", "Si", "Si", "Si", "Si", "C", "C", "C", "C", "C", "C", "C", "C", "Si", "Si", "Si", "Si", "Si", "Si", "Si", "Si", "C", "C", "C", "C", "C", "C", "C", "C", "Si", "Si", "Si", "Si", "Si", "Si", "Si", "Si", "C", "C", "C", "C", "C", "C", "C", "C", "Si", "Si", "Si", "Si", "Si", "Si", "Si", "Si", "C", "C", "C", "C", "C", "C", "C", "C", "Si", "Si", "Si", "Si", "Si", "Si", "Si", "Si", "C", "C", "C", "C", "C", "C", "C", "C", "Si", "Si", "Si", "Si", "Si", "Si", "Si", "Si", "C", "C", "C", "C", "C", "C", "C", "C", "Si", "Si", "Si", "Si", "Si", "Si", "Si", "Si", "C", "C", "C", "C", "C", "C", "C", "C", "Si", "Ca", "Si", "Ca", "Ca", "Ca", "Si", "Si", "Si", "Si", "Ca", "Ca", "Ca", "Ca", "Si", "Si", "Si", "Si", "Ca", "Ca", "Ca", "Ca", "Si", "Si", "Si", "Si", "Ca", "Ca"], "cartesian_positions_angstrom": [[-5.09, 0.435, -15.45], [-8.7, -3.852, -15.294], [-4.147, -2.552, -15.287], [-7.341, -6.697, -14.482], [-4.381, -4.11, -13.495], [-2.52, 1.785, -13.154], [-6.522, -1.87, -13.149], [-3.179, 4.869, -12.916], [-6.48, -5.106, -12.902], [-2.977, -1.645, -12.718], [-5.323, 0.777, -12.481], [-8.577, -3.884, -12.312], [-0.029, -0.008, -10.472], [-4.642, -2.676, -10.474], [-6.164, -5.332, -10.417], [-3.085, 0.071, -10.422], [-6.103, 0.051, -10.369], [-4.596, 2.571, -10.366], [-7.762, -2.715, -10.335], [-9.165, -5.236, -10.326], [-6.188, -1.768, -9.862], [-3.068, -1.778, -9.863], [-1.518, 0.935, -9.818], [-4.617, -4.438, -9.824], [-3.083, 3.554, -9.784], [-9.271, -1.778, -9.794], [-7.635, -4.443, -9.647], [-4.591, 0.868, -9.632], [-3.077, -1.779, -7.912], [-1.531, 0.903, -7.889], [-4.614, -4.433, -7.894], [-6.16, -1.777, -7.898], [-9.243, -1.775, -7.876], [-3.08, 3.557, -7.87], [-7.671, -4.444, -7.8], [-4.604, 0.884, -7.802], [-1.548, -0.879, -7.284], [-7.695, -0.886, -7.28], [-4.616, -0.909, -7.267], [-9.23, -3.547, -7.253], [-6.158, 1.782, -7.262], [-6.136, -3.538, -7.25], [-3.061, 1.786, -7.244], [-7.689, -6.224, -7.234], [-7.69, -6.221, -5.34], [-6.146, -3.545, -5.347], [-4.614, -0.896, -5.357], [-9.232, -3.547, -5.348], [-7.689, -0.885, -5.362], [-6.156, 1.781, -5.356], [-1.543, -0.885, -5.363], [-3.068, 1.782, -5.346], [-9.224, -1.774, -4.724], [-4.613, -4.439, -4.727], [-3.076, -1.775, -4.727], [-7.69, -4.438, -4.727], [-6.154, -1.772, -4.726], [-4.613, 0.888, -4.734], [-3.08, 3.557, -4.726], [-1.539, 0.886, -4.721], [-9.227, -1.776, -2.832], [-4.614, -4.44, -2.832], [-3.076, -1.776, -2.832], [-7.69, -4.44, -2.832], [-6.152, -1.776, -2.832], [-4.614, 0.888, -2.832], [-3.076, 3.552, -2.832], [-1.538, 0.888, -2.832], [-7.69, -2.664, -2.209], [-6.152, 0.0, -2.209], [-4.614, 2.664, -2.209], [-6.152, -5.327, -2.209], [-4.614, -2.664, -2.209], [-3.076, 0.0, -2.209], [-1.538, 2.664, -2.209], [0.0, 0.0, -2.209], [-7.69, -2.664, -0.315], [-6.152, 0.0, -0.315], [-4.614, 2.664, -0.315], [-6.152, -5.327, -0.315], [-4.614, -2.664, -0.315], [-3.076, 0.0, -0.315], [-1.538, 2.664, -0.315], [0.0, 0.0, -0.315], [-9.227, -1.776, 0.315], [-4.614, -4.44, 0.315], [-3.076, -1.776, 0.315], [-7.69, -4.44, 0.315], [-6.152, -1.776, 0.315], [-4.614, 0.888, 0.315], [-3.076, 3.552, 0.315], [-1.538, 0.888, 0.315], [-9.227, -1.776, 2.203], [-4.614, -4.44, 2.203], [-3.076, -1.776, 2.203], [-7.69, -4.44, 2.203], [-6.152, -1.776, 2.203], [-4.614, 0.888, 2.203], [-3.076, 3.552, 2.203], [-1.538, 0.888, 2.203], [-7.69, -6.215, 2.826], [-6.152, -3.552, 2.826], [-4.614, -0.888, 2.826], [-9.227, -3.552, 2.826], [-7.69, -0.888, 2.826], [-6.152, 1.776, 2.826], [-1.538, -0.888, 2.826], [-3.076, 1.776, 2.826], [-7.686, -6.212, 4.732], [-6.162, -3.554, 4.719], [-4.611, -0.887, 4.723], [-9.23, -3.555, 4.738], [-7.698, -0.896, 4.716], [-6.153, 1.774, 4.716], [-1.529, -0.884, 4.729], [-3.07, 1.777, 4.73], [-9.228, -1.78, 5.362], [-4.62, -4.445, 5.323], [-3.066, -1.779, 5.348], [-7.692, -4.438, 5.367], [-6.154, -1.774, 5.337], [-4.616, 0.894, 5.355], [-3.082, 3.544, 5.376], [-1.532, 0.891, 5.361], [-4.638, -4.455, 7.197], [-6.164, -1.777, 7.219], [-3.069, -1.784, 7.232], [-4.621, 0.89, 7.244], [-1.517, 0.901, 7.263], [-9.227, -1.777, 7.272], [-3.067, 3.547, 7.287], [-7.688, -4.442, 7.282], [-4.615, -2.675, 7.784], [-3.076, -0.003, 7.826], [-6.17, 0.008, 7.82], [-6.144, -5.328, 7.868], [-7.674, -2.654, 7.872], [-10.761, -2.679, 7.888], [-9.231, -5.322, 7.905], [-4.629, 2.65, 7.943], [-4.625, -2.748, 9.633], [-2.986, 0.036, 9.687], [-6.263, 0.038, 9.694], [-7.728, -2.663, 9.8], [-6.151, -5.336, 9.83], [-10.747, -2.649, 9.83], [-9.177, -5.334, 9.874], [-4.625, 2.643, 9.881], [-6.074, -1.74, 10.32], [-1.516, 0.877, 10.373], [-7.656, -4.416, 10.385], [-3.178, -1.742, 10.402], [-9.208, -1.771, 10.402], [-4.62, -4.4, 10.425], [-4.63, 0.763, 10.426], [-3.086, 3.531, 10.48], [-4.704, -0.946, 11.357], [-6.416, -3.375, 12.293], [-3.293, 3.538, 12.414], [-2.459, 0.624, 12.612], [-5.973, 1.971, 12.617], [-9.935, -1.65, 12.777], [-8.836, -4.73, 13.455], [-4.975, -0.773, 13.624], [-5.068, -2.614, 15.112], [-1.308, 1.595, 15.229], [-3.526, 3.937, 15.274], [-7.265, -0.111, 15.427], [-7.745, -3.743, 16.008], [-3.883, 0.269, 16.119], [-2.939, -2.732, 16.295], [-6.805, -6.726, 16.217], [-6.25, 0.956, 18.08], [-10.133, -3.066, 18.004], [-1.482, 1.953, 18.237], [-5.299, -2.04, 18.251], [-5.748, -5.715, 18.884], [-1.958, -1.672, 19.001], [-4.1, 0.688, 19.193], [-7.921, -3.37, 19.051], [-4.416, -0.973, 20.902], [-8.122, -5.017, 20.875], [-10.197, -2.736, 21.07], [-6.319, 1.441, 21.241]]}, "structure_relaxed_in_r2scan": {"lattice_angstrom": [[-3.076, 5.327, 0.0], [-7.689, -7.991, 0.0], [-1.756, -2.623, 37.183]], "species": ["Ca", "Ca", "Si", "Si", "Si", "Ca", "Ca", "Si", "Si", "Ca", "Si", "Si", "Si", "Si", "Si", "Si", "Si", "Si", "Si", "Si", "C", "C", "C", "C", "C", "C", "C", "C", "Si", "Si", "Si", "Si", "Si", "Si", "Si", "Si", "C", "C", "C", "C", "C", "C", "C", "C", "Si", "Si", "Si", "Si", "Si", "Si", "Si", "Si", "C", "C", "C", "C", "C", "C", "C", "C", "Si", "Si", "Si", "Si", "Si", "Si", "Si", "Si", "C", "C", "C", "C", "C", "C", "C", "C", "Si", "Si", "Si", "Si", "Si", "Si", "Si", "Si", "C", "C", "C", "C", "C", "C", "C", "C", "Si", "Si", "Si", "Si", "Si", "Si", "Si", "Si", "C", "C", "C", "C", "C", "C", "C", "C", "Si", "Si", "Si", "Si", "Si", "Si", "Si", "Si", "C", "C", "C", "C", "C", "C", "C", "C", "Si", "Si", "Si", "Si", "Si", "Si", "Si", "Si", "C", "C", "C", "C", "C", "C", "C", "C", "Si", "Si", "Si", "Si", "Si", "Si", "Si", "Si", "C", "C", "C", "C", "C", "C", "C", "C", "Si", "Ca", "Si", "Ca", "Ca", "Ca", "Si", "Si", "Si", "Si", "Ca", "Ca", "Ca", "Ca", "Si", "Si", "Si", "Si", "Ca", "Ca", "Ca", "Ca", "Si", "Si", "Si", "Si", "Ca", "Ca"], "cartesian_positions_angstrom": [[-5.127, 0.364, -15.489], [-8.72, -4.0, -15.297], [-4.18, -2.612, -15.273], [-7.302, -6.727, -14.395], [-4.341, -4.155, -13.491], [-2.501, 1.712, -13.165], [-6.495, -1.953, -13.143], [-3.178, 4.821, -12.886], [-6.441, -5.129, -12.876], [-2.991, -1.67, -12.699], [-5.298, 0.777, -12.529], [-8.609, -3.896, -12.328], [-0.031, -0.008, -10.452], [-4.653, -2.666, -10.523], [-6.157, -5.319, -10.411], [-3.073, 0.091, -10.452], [-6.101, 0.058, -10.386], [-4.581, 2.58, -10.404], [-7.767, -2.711, -10.339], [-9.172, -5.234, -10.329], [-6.194, -1.761, -9.858], [-3.071, -1.764, -9.882], [-1.516, 0.943, -9.798], [-4.61, -4.428, -9.816], [-3.082, 3.563, -9.762], [-9.272, -1.77, -9.78], [-7.637, -4.442, -9.644], [-4.589, 0.876, -9.647], [-3.082, -1.77, -7.942], [-1.533, 0.913, -7.883], [-4.611, -4.425, -7.902], [-6.166, -1.768, -7.909], [-9.245, -1.766, -7.872], [-3.084, 3.562, -7.869], [-7.67, -4.44, -7.802], [-4.603, 0.89, -7.822], [-1.553, -0.875, -7.279], [-7.698, -0.878, -7.272], [-4.62, -0.901, -7.27], [-9.23, -3.543, -7.246], [-6.157, 1.79, -7.265], [-6.138, -3.533, -7.248], [-3.067, 1.79, -7.236], [-7.691, -6.217, -7.22], [-7.69, -6.218, -5.337], [-6.144, -3.541, -5.351], [-4.616, -0.896, -5.363], [-9.231, -3.545, -5.347], [-7.69, -0.882, -5.362], [-6.158, 1.785, -5.363], [-1.547, -0.883, -5.364], [-3.07, 1.783, -5.346], [-9.223, -1.771, -4.722], [-4.612, -4.436, -4.728], [-3.077, -1.772, -4.728], [-7.688, -4.435, -4.728], [-6.154, -1.769, -4.727], [-4.615, 0.889, -4.738], [-3.081, 3.56, -4.727], [-1.539, 0.888, -4.72], [-9.227, -1.776, -2.832], [-4.614, -4.44, -2.832], [-3.076, -1.776, -2.832], [-7.69, -4.44, -2.832], [-6.152, -1.776, -2.832], [-4.614, 0.888, -2.832], [-3.076, 3.552, -2.832], [-1.538, 0.888, -2.832], [-7.69, -2.664, -2.209], [-6.152, 0.0, -2.209], [-4.614, 2.664, -2.209], [-6.152, -5.327, -2.209], [-4.614, -2.664, -2.209], [-3.076, 0.0, -2.209], [-1.538, 2.664, -2.209], [0.0, 0.0, -2.209], [-7.69, -2.664, -0.315], [-6.152, 0.0, -0.315], [-4.614, 2.664, -0.315], [-6.152, -5.327, -0.315], [-4.614, -2.664, -0.315], [-3.076, 0.0, -0.315], [-1.538, 2.664, -0.315], [0.0, 0.0, -0.315], [-9.227, -1.776, 0.315], [-4.614, -4.44, 0.315], [-3.076, -1.776, 0.315], [-7.69, -4.44, 0.315], [-6.152, -1.776, 0.315], [-4.614, 0.888, 0.315], [-3.076, 3.552, 0.315], [-1.538, 0.888, 0.315], [-9.227, -1.776, 2.203], [-4.614, -4.44, 2.203], [-3.076, -1.776, 2.203], [-7.69, -4.44, 2.203], [-6.152, -1.776, 2.203], [-4.614, 0.888, 2.203], [-3.076, 3.552, 2.203], [-1.538, 0.888, 2.203], [-7.69, -6.215, 2.826], [-6.152, -3.552, 2.826], [-4.614, -0.888, 2.826], [-9.227, -3.552, 2.826], [-7.69, -0.888, 2.826], [-6.152, 1.776, 2.826], [-1.538, -0.888, 2.826], [-3.076, 1.776, 2.826], [-7.683, -6.214, 4.731], [-6.157, -3.554, 4.72], [-4.608, -0.887, 4.728], [-9.226, -3.556, 4.738], [-7.693, -0.894, 4.716], [-6.148, 1.775, 4.72], [-1.526, -0.885, 4.731], [-3.067, 1.778, 4.732], [-9.223, -1.778, 5.358], [-4.614, -4.444, 5.322], [-3.061, -1.776, 5.349], [-7.687, -4.44, 5.364], [-6.15, -1.774, 5.336], [-4.608, 0.894, 5.357], [-3.076, 3.545, 5.376], [-1.527, 0.892, 5.358], [-4.628, -4.453, 7.196], [-6.156, -1.778, 7.22], [-3.059, -1.78, 7.236], [-4.611, 0.894, 7.249], [-1.509, 0.902, 7.259], [-9.217, -1.778, 7.265], [-3.06, 3.547, 7.289], [-7.68, -4.443, 7.276], [-4.603, -2.672, 7.785], [-3.063, 0.003, 7.838], [-6.158, 0.009, 7.823], [-6.133, -5.327, 7.867], [-7.664, -2.658, 7.871], [-10.752, -2.674, 7.885], [-9.22, -5.323, 7.911], [-4.621, 2.654, 7.947], [-4.619, -2.746, 9.629], [-2.973, 0.035, 9.696], [-6.254, 0.035, 9.688], [-7.722, -2.672, 9.783], [-6.134, -5.344, 9.812], [-10.734, -2.65, 9.81], [-9.172, -5.339, 9.868], [-4.621, 2.65, 9.881], [-6.073, -1.747, 10.317], [-1.496, 0.875, 10.414], [-7.647, -4.434, 10.398], [-3.175, -1.738, 10.422], [-9.193, -1.781, 10.391], [-4.609, -4.4, 10.431], [-4.616, 0.766, 10.451], [-3.08, 3.535, 10.468], [-4.721, -0.952, 11.355], [-6.444, -3.344, 12.261], [-3.298, 3.538, 12.39], [-2.545, 0.591, 12.608], [-6.04, 1.929, 12.559], [-10.016, -1.544, 12.638], [-8.875, -4.674, 13.473], [-5.062, -0.792, 13.634], [-5.082, -2.621, 15.12], [-1.319, 1.627, 15.19], [-3.588, 3.946, 15.25], [-7.288, -0.102, 15.431], [-7.749, -3.72, 16.003], [-3.912, 0.257, 16.115], [-2.951, -2.731, 16.296], [-6.841, -6.747, 16.23], [-6.238, 0.937, 18.076], [-10.146, -3.083, 18.013], [-1.51, 1.943, 18.246], [-5.32, -2.045, 18.234], [-5.748, -5.706, 18.905], [-1.967, -1.69, 18.995], [-4.103, 0.691, 19.207], [-7.952, -3.371, 19.06], [-4.425, -1.013, 20.877], [-8.121, -5.015, 20.871], [-10.185, -2.729, 21.129], [-6.3, 1.437, 21.207]]}}], "notes_on_the_results": {"notes": ["the search could add or remove atoms at the chemical potentials given, as if from a reservoir, and the interface energy includes what that gained; had the two crystals been their only source, with pure elements left over, the same cells would give 1.99 J/m², or less if those elements reacted in turn"]}, "run_times": ["structure search with the learned potential PET-MAD, 2 runs (184 to 194 atoms): 917 to 973 s each on 16 vCPUs (AMD EPYC).", "r²SCAN relaxation in our DFT code, 2 runs (184 to 194 atoms): 80 to 260 s each on 16 vCPUs (AMD EPYC, Intel Xeon).", "r²SCAN single point in our DFT code (194 atoms): 565 s on 16 vCPUs (AMD EPYC).", "r²SCAN single point in our DFT code (184 atoms): 223 s on 16 vCPUs (AMD EPYC)."]}